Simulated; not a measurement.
{"series": "H that takes the H off one passivated site (at H110, a dangling bond on Si, backed by three Si) in a stack of SiO₂ on strained Si₀.₇₅Ge₀.₂₅(001), by that H", "what_changes": "that H", "about": "These values are gathered from the members' own records, and the series may have further members that aren't given here. A pair of members is compared in the methods that have both. The methods disagree on it if two put it in opposite orders, each by more than any stated margin, and it's otherwise too close to tell if one is within that margin. Signs are counted likewise. A percentage is null where the mean size is within the margin. Agreement between methods doesn't show that they're right.", "quantities": [{"quantity": "the barrier from the start, in eV", "methods_and_checks": ["Plane-wave PAW DFT, with waves that fade out about a cutoff of 510 eV and end at 561, the one k-point (¼, ¼, ¼) and 0.01 eV of Gaussian smearing. A learned potential proposed each route, and r²SCAN and HSE06 each relaxed its ends and its elastic band, unless a member's note says otherwise. The other hybrids are single points on HSE06's path, and the other functionals on r²SCAN's. Each member has its own lowest route, so the partner atoms can differ, as well as what the series changes. A route has a start and an end. Each is this route's own local minimum, with the reactants or the products side by side, and their lowest form can lie well under it. A site alone was relaxed once from the clean stack's structure, with no search for lower forms. Against 10 measured activation energies of H₂'s reaction with dangling bonds and of the H's loss, with zero-point terms, HSE06 was 0.35 eV off on average (16% of their size). That missed our marks, but beat predicting no change between like cases. The others' mean misses were: HISS 0.36 eV (17%), r²SCAN 0.39 eV (18%). At the Si and Ge of a channel, its barriers counted from H₂ in the gas were on average 0.33 eV too low (21%), and its energies to free an H atom 0.48 eV too high (18%). Some of the measured barriers count from H₂ dissolved in the oxide, which could move that first error by 0.1 eV (6%) either way. Those are all in Si, SiGe, SiC or SiO₂, and no other material's, passivant's or step's energy was checked. On SiO₂ on strained Si₀.₇₅Ge₀.₂₅(001): The disorder of so small a cell leaves a built-in field of about 0.5 V/nm in the film, in HSE06, which shifts its levels with depth. The alloy's order has two planes of pure Si and two of half Ge in turn, which a trend with depth will follow. The three planes beside interface 2 have no Ge."], "members": [{"member": "H in a bond of the channel, with the charge +1", "note": "The step is Si–H + H in a bond of the channel → bare Si + H₂, in a cell of charge +1. In HSE06 the end's H₂ is stretched, so it is bound to the site and not free. In r²SCAN another route's start, with the reactants placed otherwise, lies 0.53 eV under this one's, so the barrier from there is that much higher. The two paths differ in whether Si7–H210 changes, so some of the functionals' spread may come from that.", "HSE06": 0.85, "HISS": 1.0, "r²SCAN": 0.84}, {"member": "H in a bond of the channel, with the charge −1", "note": "The step is Si–H + H in a bond of the channel → bare Si + H₂, in a cell of charge −1. In HSE06 and r²SCAN H210 starts on Si4 alone, and not midway in a bond. In r²SCAN another route's start, with the reactants placed otherwise, lies 0.06 eV under this one's, so the barrier from there is that much higher. In r²SCAN another route's end, with the products placed otherwise, lies 0.42 eV under this one's, so the barrier from there is that much higher.", "HSE06": 0.88, "HISS": 1.08, "r²SCAN": 0.8}, {"member": "a proton on an anion", "note": "The step is Si–H + H on an anion → bare Si + H₂, in a cell of charge +1. In HSE06 and r²SCAN the end's H₂ is stretched, so it is bound to the site and not free. In r²SCAN another route's start, with the reactants placed otherwise, lies 0.22 eV under this one's, so the barrier from there is that much higher.", "HSE06": 0.27, "HISS": 0.36, "r²SCAN": 0.17}], "agreement": {"margin": 0.05, "all methods": {"on_each_member's_sign": {"agree": 3, "disagree": 0}, "on_each_pair's_order": {"agree": 2, "disagree": 0, "too_close_to_tell": 1}}, "HISS against HSE06": {"on_each_member's_sign": {"agree": 3, "disagree": 0}, "on_each_pair's_order": {"agree": 2, "disagree": 0, "too_close_to_tell": 1}, "mean_difference": 0.147, "mean_absolute_difference_as_percent_of_the_mean_size": 22.0, "mean_absolute_difference_in_changes_between_members_as_percent_of_their_mean_size": 18.0}, "r²SCAN against HSE06": {"on_each_member's_sign": {"agree": 3, "disagree": 0}, "on_each_pair's_order": {"agree": 2, "disagree": 0, "too_close_to_tell": 1}, "mean_difference": -0.0633, "mean_absolute_difference_as_percent_of_the_mean_size": 9.5, "mean_absolute_difference_in_changes_between_members_as_percent_of_their_mean_size": 14.8}}}, {"quantity": "the reverse barrier, in eV", "methods_and_checks": ["Plane-wave PAW DFT, with waves that fade out about a cutoff of 510 eV and end at 561, the one k-point (¼, ¼, ¼) and 0.01 eV of Gaussian smearing. A learned potential proposed each route, and r²SCAN and HSE06 each relaxed its ends and its elastic band, unless a member's note says otherwise. The other hybrids are single points on HSE06's path, and the other functionals on r²SCAN's. Each member has its own lowest route, so the partner atoms can differ, as well as what the series changes. A route has a start and an end. Each is this route's own local minimum, with the reactants or the products side by side, and their lowest form can lie well under it. A site alone was relaxed once from the clean stack's structure, with no search for lower forms. Against 10 measured activation energies of H₂'s reaction with dangling bonds and of the H's loss, with zero-point terms, HSE06 was 0.35 eV off on average (16% of their size). That missed our marks, but beat predicting no change between like cases. The others' mean misses were: HISS 0.36 eV (17%), r²SCAN 0.39 eV (18%). At the Si and Ge of a channel, its barriers counted from H₂ in the gas were on average 0.33 eV too low (21%), and its energies to free an H atom 0.48 eV too high (18%). Some of the measured barriers count from H₂ dissolved in the oxide, which could move that first error by 0.1 eV (6%) either way. Those are all in Si, SiGe, SiC or SiO₂, and no other material's, passivant's or step's energy was checked. On SiO₂ on strained Si₀.₇₅Ge₀.₂₅(001): The disorder of so small a cell leaves a built-in field of about 0.5 V/nm in the film, in HSE06, which shifts its levels with depth. The alloy's order has two planes of pure Si and two of half Ge in turn, which a trend with depth will follow. The three planes beside interface 2 have no Ge."], "members": [{"member": "H in a bond of the channel, with the charge +1", "note": "The step is Si–H + H in a bond of the channel → bare Si + H₂, in a cell of charge +1. In HSE06 the end's H₂ is stretched, so it is bound to the site and not free. In r²SCAN another route's start, with the reactants placed otherwise, lies 0.53 eV under this one's, so the barrier from there is that much higher. The two paths differ in whether Si7–H210 changes, so some of the functionals' spread may come from that.", "HSE06": 0.38, "HISS": 0.44, "r²SCAN": 0.34}, {"member": "H in a bond of the channel, with the charge −1", "note": "The step is Si–H + H in a bond of the channel → bare Si + H₂, in a cell of charge −1. In HSE06 and r²SCAN H210 starts on Si4 alone, and not midway in a bond. In r²SCAN another route's start, with the reactants placed otherwise, lies 0.06 eV under this one's, so the barrier from there is that much higher. In r²SCAN another route's end, with the products placed otherwise, lies 0.42 eV under this one's, so the barrier from there is that much higher.", "HSE06": 0.5, "HISS": 0.62, "r²SCAN": 0.43}, {"member": "a proton on an anion", "note": "The step is Si–H + H on an anion → bare Si + H₂, in a cell of charge +1. In HSE06 and r²SCAN the end's H₂ is stretched, so it is bound to the site and not free. In r²SCAN another route's start, with the reactants placed otherwise, lies 0.22 eV under this one's, so the barrier from there is that much higher.", "HSE06": 0.26, "HISS": 0.32, "r²SCAN": 0.23}], "agreement": {"margin": 0.05, "all methods": {"on_each_member's_sign": {"agree": 3, "disagree": 0}, "on_each_pair's_order": {"agree": 3, "disagree": 0}}, "HISS against HSE06": {"on_each_member's_sign": {"agree": 3, "disagree": 0}, "on_each_pair's_order": {"agree": 3, "disagree": 0}, "mean_difference": 0.08, "mean_absolute_difference_as_percent_of_the_mean_size": 21.1, "mean_absolute_difference_in_changes_between_members_as_percent_of_their_mean_size": 25.0}, "r²SCAN against HSE06": {"on_each_member's_sign": {"agree": 3, "disagree": 0}, "on_each_pair's_order": {"agree": 3, "disagree": 0}, "mean_difference": -0.0467, "mean_absolute_difference_as_percent_of_the_mean_size": 12.3, "mean_absolute_difference_in_changes_between_members_as_percent_of_their_mean_size": 16.7}}}, {"quantity": "the reaction energy, in eV", "methods_and_checks": ["Plane-wave PAW DFT, with waves that fade out about a cutoff of 510 eV and end at 561, the one k-point (¼, ¼, ¼) and 0.01 eV of Gaussian smearing. A learned potential proposed each route, and r²SCAN and HSE06 each relaxed its ends and its elastic band, unless a member's note says otherwise. The other hybrids are single points on HSE06's path, and the other functionals on r²SCAN's. Each member has its own lowest route, so the partner atoms can differ, as well as what the series changes. A route has a start and an end. Each is this route's own local minimum, with the reactants or the products side by side, and their lowest form can lie well under it. A site alone was relaxed once from the clean stack's structure, with no search for lower forms. Against 10 measured activation energies of H₂'s reaction with dangling bonds and of the H's loss, with zero-point terms, HSE06 was 0.35 eV off on average (16% of their size). That missed our marks, but beat predicting no change between like cases. The others' mean misses were: HISS 0.36 eV (17%), r²SCAN 0.39 eV (18%). At the Si and Ge of a channel, its barriers counted from H₂ in the gas were on average 0.33 eV too low (21%), and its energies to free an H atom 0.48 eV too high (18%). Some of the measured barriers count from H₂ dissolved in the oxide, which could move that first error by 0.1 eV (6%) either way. Those are all in Si, SiGe, SiC or SiO₂, and no other material's, passivant's or step's energy was checked. On SiO₂ on strained Si₀.₇₅Ge₀.₂₅(001): The disorder of so small a cell leaves a built-in field of about 0.5 V/nm in the film, in HSE06, which shifts its levels with depth. The alloy's order has two planes of pure Si and two of half Ge in turn, which a trend with depth will follow. The three planes beside interface 2 have no Ge."], "members": [{"member": "H in a bond of the channel, with the charge +1", "note": "The step is Si–H + H in a bond of the channel → bare Si + H₂, in a cell of charge +1. In HSE06 the end's H₂ is stretched, so it is bound to the site and not free. In r²SCAN another route's start, with the reactants placed otherwise, lies 0.53 eV under this one's, so the barrier from there is that much higher. The two paths differ in whether Si7–H210 changes, so some of the functionals' spread may come from that.", "HSE06": 0.47, "HISS": 0.56, "r²SCAN": 0.5}, {"member": "H in a bond of the channel, with the charge −1", "note": "The step is Si–H + H in a bond of the channel → bare Si + H₂, in a cell of charge −1. In HSE06 and r²SCAN H210 starts on Si4 alone, and not midway in a bond. In r²SCAN another route's start, with the reactants placed otherwise, lies 0.06 eV under this one's, so the barrier from there is that much higher. In r²SCAN another route's end, with the products placed otherwise, lies 0.42 eV under this one's, so the barrier from there is that much higher.", "HSE06": 0.38, "HISS": 0.45, "r²SCAN": 0.37}, {"member": "a proton on an anion", "note": "The step is Si–H + H on an anion → bare Si + H₂, in a cell of charge +1. In HSE06 and r²SCAN the end's H₂ is stretched, so it is bound to the site and not free. In r²SCAN another route's start, with the reactants placed otherwise, lies 0.22 eV under this one's, so the barrier from there is that much higher.", "HSE06": 0.01, "HISS": 0.04, "r²SCAN": -0.06}], "agreement": {"margin": 0.05, "all methods": {"on_each_member's_sign": {"agree": 2, "disagree": 0, "too_close_to_tell": 1}, "on_each_pair's_order": {"agree": 3, "disagree": 0}}, "HISS against HSE06": {"on_each_member's_sign": {"agree": 2, "disagree": 0, "too_close_to_tell": 1}, "on_each_pair's_order": {"agree": 3, "disagree": 0}, "mean_difference": 0.0633, "mean_absolute_difference_as_percent_of_the_mean_size": 22.1, "mean_absolute_difference_in_changes_between_members_as_percent_of_their_mean_size": 13.0}, "r²SCAN against HSE06": {"on_each_member's_sign": {"agree": 2, "disagree": 0, "too_close_to_tell": 1}, "on_each_pair's_order": {"agree": 3, "disagree": 0}, "mean_difference": -0.0167, "mean_absolute_difference_as_percent_of_the_mean_size": 12.8, "mean_absolute_difference_in_changes_between_members_as_percent_of_their_mean_size": 21.7}}}]}